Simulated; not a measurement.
{"formula": "SrCu3Ga2", "space_group": "Cmcm", "property": "electric field gradients and quadrupole couplings", "method": {"name": "r²SCAN", "program": "dft", "known_error": "In our tests on 74 crystals, 83 quadrupole couplings of various elements lay typically 10% from the measured ones, and within 25% four times in five, though small ones can be far off."}, "notes": ["The gradients are for atoms at rest. Vzz is the tensor's principal value of largest size. A coupling is the size of eQVzz/h, for the isotope's tabulated quadrupole moment Q (Stone, IAEA, INDC(NDS)-0833, 2021). A site's number counts its element's sites in the structure's order."], "caution": "Some of these results are doubtful; see the notes after them.", "structure": {"cell": {"a": 10.036, "b": 8.065, "c": 5.205}, "sites": [["Sr", "4c", 0, 0.1802, 0.25], ["Cu", "4c", 0, 0.575, 0.25], ["Cu", "8g", 0.1931, 0.7708, 0.25], ["Ga", "8e", 0.2923, 0, 0]], "relaxed_in": "r²SCAN", "starting_structure": "a calculated one from the Alexandria database"}, "values": {"sites": {"Sr": {"Vzz_1e21_V_per_m2": 3.04, "asymmetry": 0.66, "isotope": "87Sr", "quadrupole_coupling_size_MHz": 22.4, "highest_NQR_line_MHz": 3.6}, "Cu1": {"Vzz_1e21_V_per_m2": -1.97, "asymmetry": 0.99, "isotope": "63Cu", "quadrupole_coupling_size_MHz": 10.5, "highest_NQR_line_MHz": 6.03}, "Cu2": {"Vzz_1e21_V_per_m2": 3.11, "asymmetry": 0.69, "Vzz_axis": "at 90° to its shortest bond (to Ga)", "isotope": "63Cu", "quadrupole_coupling_size_MHz": 16.6, "highest_NQR_line_MHz": 8.92}, "Ga": {"Vzz_1e21_V_per_m2": -3.56, "asymmetry": 0.62, "isotope": "69Ga", "quadrupole_coupling_size_MHz": 14.7, "highest_NQR_line_MHz": 7.83}}}, "ground_state": {"method": "r²SCAN", "program": "dft", "energy_above_hull_meV_per_atom": 43, "magnetic_order": "none"}, "notes_on_the_results": {"notes": ["By Löwdin's projections, Cu1's d orbitals hold 9.74 electrons, and dxy + dx²−y² − (dxz + dyz)/2 − dz² is +0.05, with z along the axis of Vzz; Cu2's d orbitals hold 9.73 electrons, and dxy + dx²−y² − (dxz + dyz)/2 − dz² is −0.06, with z along the axis of Vzz. These counts move charge from anions to cations, so they compare only between sites with like neighbours, and to about 0.03 electron. A positive imbalance makes Vzz more positive, but uneven p orbitals, which aren't counted, often outweigh it.", "At Sr and Ga, a coarser mesh of k-points may change the gradient by up to a quarter, or by 0.04 × 10²¹ V/m² where it is small.", "Where the asymmetry is near 1, Vzz's sign and axis say little."]}, "run_times": {"this_property": ["r²SCAN single point with electric field gradients, 2 runs (12 atoms): 11 s (448 k-points) and 12 s (896 k-points) on 16 vCPUs (AMD EPYC).", "r²SCAN single point (12 atoms, 448 k-points): 15 s on 16 vCPUs (AMD EPYC).", "Together these used 10 vCPU-minutes."]}}